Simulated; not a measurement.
{"formula": "NiAuAs4", "space_group": "P2_1/c", "property": "optical response and colour of a metal", "method": {"name": "r²SCAN", "program": "dft", "known_error": "In our tests on 21 metals, its reflectance near 633 nm missed the measured one by 4 percentage points in the median, but by 19 to 28 in copper, TiN and AuAl₂, and in an earlier test by 38 in VN."}, "notes": ["The spectrum is that of independent particles, without local fields or spin–orbit coupling. The free electrons' damping isn't calculated, but taken as 0.1 eV. The transitions between bands are smeared by 0.1 eV, and their lifetimes, which would smooth peaks and dips, are left out.", "A reflectance is a flat surface's at normal incidence, and the colour is that of its mirror reflection in daylight. They and ε are means over polarisations. The film is free-standing and has that mean ε, and the sunlight is AM1.5G. The sphere is far smaller than the wavelength, and a value for a range is a mean over photon energy.", "The lowest plasmon is taken as the first energy at which ε₁ rises through zero with an ε₂ under 2, or under 5 if that zero is sharp. The strongest peak of energy loss can lie far higher. Over 8 eV ε₁ often grazes zero, so the plasmon can be many eV wide, and another zero could have counted. Its energy hasn't been tested against measurement."], "values": {"unscreened_plasma_energy_of_free_electrons_eV": 4.18, "least_unscreened_plasma_energy_over_polarisations_eV": 4.07, "polarisation_of_plasmon_and_onset": "none, as they are those of the mean ε", "lowest_plasmon_eV": 19.4, "interband_onset_eV": null, "reflectance_percent": {"450 nm": 62, "550 nm": 60, "633 nm": 58, "650 nm": 58}, "permittivity_at_633_nm": {"ε1": 8.8, "ε2": 33}, "interband_ε2": {"0.5 eV": 25, "0.75 eV": 17, "1 eV": 21, "1.25 eV": 32, "1.5 eV": 32, "2 eV": 33, "3 eV": 23, "5 eV": 6.7}, "colour_CIELAB": {"L*": 81, "a*": 0, "b*": -2, "C*": 2}, "sunlight_absorbed_by_an_opaque_piece_percent": 41, "daylight_through_a_10_nm_film_percent": 13, "width_of_hyperbolic_range_eV": 0.0, "absorption_of_a_small_sphere_in_water_um2_per_um3": {"400 to 700 nm": 8.9, "700 to 1350 nm": 3.4}, "mean_interband_ε2_from_800_to_2500_nm": 25}, "structure": {"cell": {"a": 5.999, "b": 5.982, "c": 5.987, "beta": 90.22}, "sites": [["Ni", "2a", 0, 0, 0], ["Au", "2d", 0.5, 0, 0.5], ["As", "4e", 0.1009, 0.1271, 0.6277], ["As", "4e", 0.3653, 0.6075, 0.6071]], "relaxed_in": "r²SCAN", "starting_structure": "a guess, made by putting other elements into another crystal's structure, and relaxing or resizing it with learned potentials"}, "ground_state": {"method": "r²SCAN", "program": "dft", "energy_above_hull_meV_per_atom": 30, "magnetic_order": "none"}, "notes_on_the_results": {"notes": ["The free electrons' plasma energy is 4.18 eV (4.3 at 30° from a, 4.2 along b and 4.1 at 30° from c). The mean ε₁ first rises through zero at 0.76 eV, but with an ε₂ of 21 that is too damped to count as a plasmon. The lowest zero that is sharp, or has little loss, is the plasmon at 19.40 eV.", "Up to 8 eV, the mean ε₂ of the transitions between bands has a local peak of 33 at 2.0 eV. It is already over 1 at 0.3 eV, the lowest energy that is looked at, so no onset is given. A clear window, in which it stays under 1 just above the plasmon, is looked for only where the plasmon lies under 5 eV.", "At 633 nm, depending on the polarisation, the reflectance runs from 57 to 59%, a contrast of 2 points.", "The absorption of a small sphere of it in water has no strong, clear peak between 0.5 and 5 eV, but rises to 79 μm² per μm³ by 5 eV. The sphere's plasmon needs ε₁ near −3.5 and a small ε₂.", "From 2.41 eV to 2.64 eV, ε₁ is negative for one polarisation and positive for another. But to count as hyperbolic it has to be larger in size than ε₂ in both, and no such range is 0.05 eV wide. Within that stretch it comes nearest at 2.56 eV, where ε is −2.5 + 29i at 34° from a and 2.3 + 30i at 33° from c."]}, "run_times": {"this_property": ["r²SCAN single point with independent-particle optics (12 atoms, 250 k-points, 174 bands, k·p interpolation between the k-points): 53 s on 16 vCPUs (AMD EPYC)."]}}